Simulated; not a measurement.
{"formula": "CaLuCuSe3", "space_group": "Cmcm", "property": "band gap", "method": {"name": "HSE06, without phonons or spin–orbit coupling, but for the values that name the coupling", "program": "dft", "known_error": "In our tests on 80 compounds of Cu or Ag, HSE06 missed the measured gap by 0.35 eV on average, and was usually too narrow."}, "notes": ["Coordinates of k are in the reciprocal axes of the conventional cell."], "values": {"band_gap_eV": 1.89, "gap_type": "indirect", "valence_top_at": "Γ", "conduction_bottom_at": "zone-boundary point k = (0, 1, 0)", "least_direct_gap_eV": 2.17, "least_direct_gap_at": "zone-boundary point k = (0, 1, 0)", "band_gap_with_spin_orbit_eV": 1.83}, "structure": {"cell": {"a": 3.954, "b": 13.141, "c": 10.42}, "sites": [["Ca", "4c", 0, 0.2431, 0.25], ["Lu", "4a", 0, 0, 0], ["Cu", "4c", 0, 0.525, 0.25], ["Se", "4c", 0, 0.9131, 0.25], ["Se", "8f", 0, 0.3595, 0.5686]], "relaxed_in": "r²SCAN", "starting_structure": "a calculated one, made by putting other elements into a structure from the Materials Project or the Crystallography Open Database and relaxing it with the learned potential PET-OMat"}, "ground_state": {"method": "r²SCAN", "program": "dft", "energy_above_hull_meV_per_atom": 3, "band_gap_eV": 1.36, "magnetic_order": "none"}, "notes_on_the_results": {"notes": ["The gap with spin–orbit coupling is HSE06's, less the 0.06 eV that the coupling takes from the gap in r²SCAN on this structure."]}, "run_times": {"this_property": ["HSE06 single point with band energies (12 atoms, 81 k-points, bands at 3 k-points): 58 s on 16 vCPUs (Intel Xeon).", "r²SCAN+SOC single point with band energies (12 atoms, 48 k-points, with a search for the band edges over many further k-points): 24 s on 16 vCPUs (Intel Xeon).", "Together these used 22 vCPU-minutes.", "Of these, the runs added for a study of the band edges with spin–orbit coupling (methods run: r²SCAN+SOC) used 6.4 vCPU-minutes.", "A calculation may also rest on runs that weren't added for it."]}}